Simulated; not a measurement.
{"host": "amorphous W₃₆Si₁₄N₅₀", "what": "The cells of an amorphous conductor, as hosts for diffusing guests.", "lab_check": "Only four hosts' densities were compared with measured ones, and with no pass mark. The main method's was 3% under that of Ta–Si–N (from Pokela et al.'s atomic density, 1991), 7% over that of Ni–P (Ogi et al., 2002), 0.2% under that of CuZr (as quoted in arXiv:2508.11989), and 3% under that of Pd₄Si (as quoted by Rodríguez et al., 2022).", "method": "Plane-wave PAW r²SCAN, with a Gaussian smearing of 0.1 eV. The lattices and values are on a shifted 2×2×2 mesh, and the atoms were last relaxed at the one k-point (¼, ¼, ¼). PBEsol's and RPBE's densities only scale those cells to the same pressure. The states at the Fermi level are a mean over 0.5 eV, of both spins. Neighbours lie within 0.45 Å of the sum of the two covalent radii.", "cells": "3 periodic cells with no surface, chosen from four or five for a low energy and no strong Bragg peak, though so small a cell can be partly ordered or demixed. Learned potentials quenched them from the melt (NEP89, under 1 GPa, at about 100 K/ps; PET-MAD-S 1.6 at about 200 K/ps), with springs to keep hot anions from pairing. The learned PET-MAD-S 1.6 annealed each briefly and kept whichever of 410 or more local disturbances, swaps of unlike atoms among them, lowered it, and r²SCAN relaxed it to about zero stress. Such a glass can still settle further, and a deposited film can be more porous, less pure or crystalline.", "atoms_in_a_cell": {"N": 56, "Si": 16, "W": 40}, "in_r²SCAN_without_spin": {"density_g_cm3": 10.64, "one_cell's_rough_bulk_modulus_GPa": 210, "states_at_the_Fermi_level_per_eV_and_atom": 0.23}, "density_g_cm3": {"r²SCAN": 10.64, "PBEsol": 10.72, "RPBE": 10.31}, "neighbours_in_r²SCAN": {"Si around N": {"count": 0.92, "mean_Å": 1.75}, "W around N": {"count": 2.96, "mean_Å": 2.11}, "N around Si": {"count": 3.21, "mean_Å": 1.75}, "Si around Si": {"count": 0.17, "mean_Å": 2.46}, "W around Si": {"count": 2.75, "mean_Å": 2.83}, "N around W": {"count": 4.15, "mean_Å": 2.11}, "Si around W": {"count": 1.1, "mean_Å": 2.83}, "W around W": {"count": 6.73, "mean_Å": 3.0}}, "cells_in_r²SCAN_Å": [{"lattice": [[11.189, -0.195, -0.094], [-0.199, 10.798, 0.019], [-0.093, 0.017, 11.092]], "atoms": "N 2.90 -0.01 10.18; N 7.49 6.94 1.98; N 10.74 3.11 1.29; N 9.72 9.16 1.29; N 2.04 7.64 3.75; N 6.38 4.62 0.84; N 5.43 4.56 9.35; N 1.92 3.10 2.93; N 10.64 6.77 1.88; N 7.27 10.09 4.85; N 0.86 4.26 6.29; N 5.29 3.55 2.79; N 5.10 2.03 0.03; N 2.45 0.89 7.55; N 7.57 6.42 10.07; N 6.26 8.35 8.01; N 10.13 3.05 4.56; N 8.49 1.92 6.95; N 10.23 6.89 10.39; N 9.12 0.64 11.00; N 5.11 10.37 6.61; N 5.83 2.17 7.28; N 6.49 4.22 5.24; N 0.98 7.79 6.17; N 10.25 10.02 9.03; N 9.24 4.29 10.16; N 8.07 4.31 3.34; N 1.40 9.94 1.51; N 10.73 5.70 4.42; N 2.64 7.92 0.04; N 8.03 5.00 7.32; N 2.39 3.65 8.50; N 7.50 2.20 1.59; N 5.62 0.20 9.33; N 6.00 6.71 4.31; N 5.02 6.90 11.00; N 2.66 9.93 5.21; N 10.72 6.15 7.59; N 0.76 4.90 10.40; N 7.64 2.53 9.43; N 7.23 10.04 2.17; N 3.81 8.68 8.72; N 8.74 7.72 8.10; N 5.33 0.97 3.30; N 1.17 1.53 5.33; N 1.20 2.30 10.96; N 1.12 8.40 8.86; N 9.45 0.77 2.81; N 9.79 9.28 6.29; N 4.30 10.04 0.90; N 3.13 5.17 1.06; N 3.73 1.82 5.37; N -0.06 9.36 4.13; N 4.14 7.79 6.10; N 7.87 9.00 10.43; N 4.96 8.97 3.90; Si 7.46 7.92 9.22; Si 4.33 6.41 1.40; Si 1.42 8.82 4.85; Si 4.31 9.38 5.47; Si 3.77 7.42 9.92; Si 3.86 4.96 5.70; Si 8.57 10.36 9.65; Si 4.61 0.41 10.66; Si 2.57 0.66 5.82; Si 8.78 10.59 1.47; Si 5.10 9.74 8.23; Si 5.47 7.01 7.01; Si 2.66 9.63 0.43; Si 6.13 5.59 10.56; Si 5.99 3.00 1.24; Si 10.67 1.49 5.22; W 9.09 6.06 3.05; W 1.76 6.58 1.96; W 9.90 7.51 5.03; W 5.84 4.37 7.20; W 3.78 2.78 7.20; W 8.95 7.47 0.66; W 6.45 5.46 2.84; W 10.64 8.14 7.66; W 3.51 4.46 3.02; W 1.64 5.91 4.97; W 10.57 5.12 0.66; W 1.59 3.82 1.05; W 5.85 2.49 9.23; W 0.92 2.38 7.37; W 9.18 2.91 2.61; W 0.24 4.41 3.25; W 5.41 2.59 4.60; W 7.00 0.82 6.20; W 8.97 2.69 0.06; W 3.64 5.31 8.32; W 9.48 2.91 8.46; W 5.33 10.17 2.48; W 10.09 4.77 6.17; W 10.89 1.22 9.83; W 8.13 3.15 5.29; W 4.03 6.86 3.97; W 9.32 10.29 4.61; W 2.41 1.88 9.54; W 0.97 6.90 10.31; W 7.46 0.97 3.54; W 7.84 8.68 6.40; W 2.19 3.30 4.93; W 9.75 0.32 7.31; W 0.70 4.90 8.37; W 2.56 7.50 7.60; W 1.08 10.46 8.78; W 7.47 6.09 5.51; W 0.17 8.86 2.24; W 9.17 5.68 8.76; W 7.13 8.36 3.83"}, {"lattice": [[10.891, -0.09, -0.037], [-0.089, 11.086, 0.068], [-0.033, 0.07, 11.217]], "atoms": "N 1.99 7.54 1.94; N 6.51 9.95 1.19; N 9.21 7.70 1.84; N 1.17 4.92 3.99; N 7.29 2.63 3.60; N 5.25 1.35 5.91; N 3.10 1.03 7.77; N 8.82 2.74 1.19; N 10.68 7.08 8.12; N 3.79 9.25 3.33; N 4.26 8.77 10.99; N 9.93 2.00 10.11; N 1.32 1.00 0.58; N 2.57 4.31 1.27; N 10.18 10.50 4.58; N 7.00 2.77 10.02; N 2.24 10.68 10.25; N 10.45 4.53 7.57; N 8.67 0.30 2.60; N 3.88 6.17 3.99; N 7.18 3.53 6.34; N 2.02 10.96 3.90; N 0.91 8.30 4.86; N 7.95 0.63 6.24; N 9.45 4.13 4.96; N 2.75 6.75 9.24; N 9.35 10.00 11.12; N 5.14 3.82 1.40; N 4.53 4.69 10.00; N 1.29 4.30 9.74; N 3.35 2.20 2.79; N 10.63 5.80 0.92; N 4.02 0.12 1.04; N 4.57 6.48 0.96; N 5.78 0.20 10.11; N 4.15 3.39 7.36; N 1.07 10.48 6.56; N 5.94 7.36 2.75; N 0.01 9.95 2.09; N 5.43 5.87 6.35; N 3.44 2.36 10.53; N 3.78 7.94 5.79; N 6.85 5.33 3.92; N 8.68 4.64 10.37; N 8.05 0.34 8.99; N 8.96 7.39 10.11; N 4.84 3.68 4.56; N 2.67 5.41 6.54; N 0.39 1.79 3.03; N 2.32 2.60 5.28; N 0.50 8.24 10.66; N 7.92 8.97 3.79; N 9.67 6.53 4.19; N 10.44 1.18 7.66; N 6.32 1.46 1.57; N 5.98 9.77 5.98; Si 7.77 3.85 4.71; Si 8.55 2.93 10.66; Si 5.61 0.04 4.64; Si 8.21 7.76 6.94; Si 9.79 0.43 9.17; Si 5.68 0.23 0.63; Si 6.64 1.38 9.09; Si 4.07 2.74 5.76; Si 3.90 3.74 0.18; Si 10.31 4.95 3.72; Si 9.55 4.43 1.65; Si 2.87 0.91 11.18; Si 7.85 1.74 2.26; Si 6.75 1.88 6.77; Si 5.24 5.33 4.70; Si 0.47 0.02 3.30; W 9.80 5.91 6.19; W 2.26 6.73 5.08; W 7.46 10.03 10.50; W 7.85 7.12 3.23; W 5.26 2.62 2.86; W 2.12 10.27 8.32; W 0.13 3.02 8.49; W 8.36 6.26 0.52; W 7.15 5.33 7.28; W 8.49 9.62 1.65; W 4.58 6.77 10.17; W 7.09 7.60 9.39; W 0.60 8.46 6.92; W 2.75 3.00 8.66; W 8.11 10.69 4.55; W 9.76 8.43 4.80; W 0.50 10.23 0.09; W 3.84 7.54 2.63; W 2.40 8.63 10.34; W 5.98 8.07 0.83; W 0.31 7.93 1.38; W 5.60 7.93 6.81; W 5.09 9.40 9.19; W 0.95 4.44 0.37; W 2.57 9.47 5.19; W 1.43 1.58 6.82; W 4.16 5.30 7.97; W 6.15 5.56 1.76; W 7.34 10.01 7.47; W 1.76 3.17 3.05; W 4.33 10.76 7.06; W 0.02 2.23 1.12; W 9.85 10.71 6.55; W 6.61 4.84 9.73; W 9.17 5.86 8.88; W 10.00 8.87 9.22; W 1.09 4.26 6.07; W 3.14 8.02 7.71; W 1.34 5.73 8.12; W 3.79 0.17 2.96"}, {"lattice": [[11.083, 0.032, 0.008], [0.032, 11.051, 0.213], [0.007, 0.21, 10.846]], "atoms": "N 5.75 6.68 6.41; N 1.90 7.92 4.33; N 10.48 8.26 1.63; N 3.11 2.66 3.82; N 2.86 7.47 1.94; N 3.41 6.48 8.10; N 7.47 5.04 1.88; N 2.57 2.96 9.01; N 3.24 10.56 0.80; N 6.89 1.01 5.81; N 0.53 5.32 3.91; N 2.72 9.23 8.96; N 9.23 6.47 0.37; N 5.32 8.42 8.36; N 4.52 8.25 11.00; N 7.23 9.30 10.03; N 0.32 1.98 3.39; N 4.04 3.29 6.63; N 4.66 1.63 1.84; N 5.74 10.19 1.25; N 6.27 2.53 8.01; N 8.52 0.98 9.58; N 9.94 1.88 0.84; N 9.67 10.84 3.71; N 1.39 5.05 10.04; N 6.40 6.63 10.47; N 4.68 8.61 3.79; N 8.08 8.02 7.60; N 7.19 6.68 4.29; N 10.02 4.29 8.44; N 10.15 4.41 1.45; N 8.50 4.47 4.49; N 0.73 4.33 6.36; N 1.90 1.99 1.02; N 9.38 1.39 5.71; N 7.45 8.06 1.83; N 6.92 10.85 3.50; N 8.69 10.40 1.40; N 10.46 6.93 8.97; N 6.88 4.05 10.48; N 6.44 9.51 5.95; N 7.42 5.32 8.01; N 5.04 1.35 9.92; N 0.50 10.73 1.70; N 6.61 2.38 3.40; N 4.22 4.01 0.36; N 9.89 9.48 9.72; N 4.42 0.47 7.02; N 8.66 10.61 7.51; N 4.49 0.23 4.39; N 1.31 10.25 4.05; N 3.26 5.65 5.10; N 7.14 1.78 0.98; N 3.49 8.99 6.46; N 0.84 9.59 6.96; N 10.64 7.09 5.90; Si 6.22 5.22 9.34; Si 8.46 9.36 8.76; Si 5.55 10.99 6.03; Si 1.28 1.69 6.33; Si 3.64 8.17 7.98; Si 4.67 0.41 0.57; Si 5.57 1.00 3.24; Si 0.16 0.29 3.11; Si 7.31 9.54 0.87; Si 6.40 8.18 7.08; Si 5.88 8.22 9.93; Si 1.70 0.34 0.39; Si 4.80 5.04 2.96; Si 1.71 6.01 0.47; Si 8.30 5.71 3.30; Si 7.62 6.53 0.90; W 2.50 8.71 10.89; W 8.31 10.61 5.37; W 8.81 7.70 5.53; W 10.49 5.30 10.30; W 9.31 9.01 2.95; W 0.51 3.10 1.81; W 9.19 6.08 7.80; W 4.12 6.12 0.84; W 5.89 3.43 1.47; W 2.33 6.01 3.34; W 8.08 1.52 7.58; W 10.21 11.25 10.88; W 6.91 8.75 3.91; W 3.04 9.51 4.73; W 10.28 2.86 6.83; W 3.12 3.25 1.96; W 0.07 8.82 5.17; W 10.61 6.25 2.21; W 1.33 3.36 4.39; W 10.63 11.05 6.92; W 2.53 10.79 7.32; W 4.22 9.02 1.96; W 8.49 3.37 0.92; W 1.01 1.39 8.87; W 5.01 6.76 4.52; W 8.24 1.06 2.48; W 5.98 2.96 6.24; W 6.94 2.15 9.86; W 10.92 7.92 10.67; W 10.25 5.22 5.35; W 4.08 1.97 8.40; W 4.19 5.33 6.71; W 1.06 4.08 8.32; W 3.52 1.77 5.44; W 3.51 4.82 9.35; W 1.20 8.70 2.54; W 0.76 9.90 9.16; W 7.13 5.25 5.99; W 9.74 2.64 9.58; W 8.15 2.56 4.74"}], "run_times": ["r²SCAN relaxations of a host's cell, and its pressures in PBEsol and RPBE, in the DFT code, 2 runs (112 atoms): 50 to 87 s each on one H200.", "r²SCAN relaxations of a host's cell, and its pressures in PBEsol and RPBE, in the DFT code, 2 runs (112 atoms): 44 to 53 s each on one H100.", "a search for open vacancies on the learned potential PET-MAD-S 1.6, 3 runs (112 atoms): 2,150 to 2,293 s each on 8 vCPUs (AMD EPYC).", "a search for paths on the learned potential PET-MAD-S 1.6, 3 runs (111 atoms): 2,352 to 2,660 s each on 4 vCPUs (AMD EPYC).", "r²SCAN relaxations and elastic bands in the DFT code, for a hop into a vacancy, 12 runs (111 atoms): 28 to 121 s each on one H200.", "searches for lower electronic states, and single points in r²SCAN, PBEsol and RPBE, in the DFT code (112 atoms): 33 s on one H100.", "searches for lower electronic states, and single points in r²SCAN, PBEsol and RPBE, in the DFT code, 2 runs (112 atoms): 36 to 47 s each on one H200.", "r²SCAN relaxations at two volumes in the DFT code (112 atoms): 13 s on one H200."]}